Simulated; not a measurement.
{"formula": "Ni3V(PO4)4", "space_group": "Pm", "property": "plasma frequency and Fermi velocity", "method": {"name": "r²SCAN+U (U = 2.4 eV on Ni and 1 eV on V)", "program": "The DFT code and BoltzTraP2 26.3.1", "known_error": "In our tests on 28 metals, its plasma frequencies missed the measured ones by 13% in the median and were mostly too high, most of all in the magnets Fe and FeSn, at 1.7 and 2.6 times the measured."}, "notes": ["BoltzTraP2 interpolated the bands from 1624 irreducible k-points. The sums over the Fermi surface are at 300 K, without spin–orbit coupling. The plasma frequency is Drude's, unscreened. All electrons are taken to have one mean free path λ, which isn't calculated. Correlations that make electrons heavier are left out.", "These figures depend on the U, and this method can leave a real Mott insulator metallic.", "These are the figures of the magnetic order that is given, and can change much with that order.", "The remaining notes are on the crystal's structure and ground state.", "r²SCAN+U can choose the wrong magnetic order, or give one to a crystal that really has none."], "caution": "Some of these results are doubtful; see the notes after them.", "values": {"plasma_frequency_eV": 0.3, "rms_fermi_velocity_1e5_m_per_s": 0.91, "resistivity_times_mean_free_path_1e-16_ohm_m2": 555, "lowest_plasma_frequency_eV": 0.09, "highest_plasma_frequency_eV": 0.37, "resistivity_times_mean_free_path_along_best_axis_1e-16_ohm_m2": 342, "resistivity_times_mean_free_path_along_worst_axis_1e-16_ohm_m2": null, "spin_polarisation_of_current_percent": 100}, "structure": {"cell": {"a": 4.746, "b": 5.693, "c": 9.744, "beta": 91.34}, "sites": [["Ni", "1a", 0, 0, 0], ["Ni", "1a", 0.399, 0, 0.4977], ["Ni", "1b", 0.5034, 0.5, 0.0396], ["V", "1b", 0.9055, 0.5, 0.5465], ["P", "1a", 0.5655, 0, 0.1773], ["P", "1a", 0.8758, 0, 0.6845], ["P", "1b", 0.0462, 0.5, 0.8678], ["P", "1b", 0.319, 0.5, 0.3633], ["O", "1a", 0.1876, 0, 0.6663], ["O", "1a", 0.2452, 0, 0.1585], ["O", "1a", 0.6182, 0, 0.3321], ["O", "1a", 0.7747, 0, 0.8283], ["O", "1b", 0.0997, 0.5, 0.7038], ["O", "1b", 0.2805, 0.5, 0.2134], ["O", "1b", 0.632, 0.5, 0.4106], ["O", "1b", 0.7338, 0.5, 0.8743], ["O", "2c", 0.1637, 0.2977, 0.442], ["O", "2c", 0.2051, 0.2894, 0.9314], ["O", "2c", 0.7132, 0.2102, 0.1061], ["O", "2c", 0.7327, 0.2139, 0.6007]], "relaxed_in": "r²SCAN+U (U = 2.4 eV on Ni and 1 eV on V)", "starting_structure": "a calculated one from the Alexandria database"}, "ground_state": {"method": "r²SCAN+U", "program": "dft", "energy_above_hull_meV_per_atom": 107, "magnetic_order": "ferromagnetic", "kind_of_order_is_decided_in_this_method": false}, "notes_on_the_results": {"notes": ["The plasma frequency is 0.37 eV along b, 0.35 along a and 0.09 normal to the ab plane, with a root mean square of 0.30.", "The resistivity times λ is 342 × 10⁻¹⁶ Ω m² along b, 455 along a and 3500 normal to the ab plane, with a harmonic mean of 555. A product of over 999 isn't given as a value, since it is only rough, and the k-mesh's noise can make it far too low.", "The mean plasma frequency is 0.30 eV for the majority spin and 0.00 eV for the minority spin, which add in squares. In these sums the two spins have 0.05 and 0.00 states per eV and atom. With one relaxation time, the current's spin polarisation is 100%, in favour of the majority spin.", "A plasma frequency under 0.2 eV may be mostly the k-mesh's noise.", "In this method it has few carriers, whose number rests on a slight overlap of the bands, so these figures are only rough.", "The remaining notes are on the crystal's structure and ground state.", "The magnetic order is undecided, since the lowest states are too close to rank with confidence.", "The crystal comes out as a metal with its U, which suits insulators: a U favours moments, and an order of charges or orbitals that would open a gap can be missed."]}, "run_times": {"this_property": ["r²SCAN+U single point with band energies, 11 runs (24 atoms, 360 k-points, spin-polarised): from 89 s (bands at 84 k-points) to 2.8 min (bands at 320 k-points) on 16 vCPUs (AMD EPYC), summing to 24 min.", "BoltzTraP2, band interpolation and Boltzmann transport, 4 runs (24 atoms, 4 bands): from 3 s (84 irreducible k-points) to 12 s (1,624 irreducible k-points) on 4 vCPUs (AMD EPYC), summing to 22 s.", "Together these used 6.5 vCPU-hours."]}}